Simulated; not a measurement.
{"formula": "SrMg2Al2N4", "space_group": "Cm", "property": "spin–orbit splittings at the band edges", "method": {"name": "r²SCAN with spin–orbit coupling", "program": "dft", "known_error": "In our tests on 11 semiconductors with no atom heavier than tellurium, r²SCAN's split-off energies were typically 5% under the measured ones (in Carrier and Wei, arXiv:cond-mat/0403409), while its gaps are usually too narrow, and its spin splittings have had only one test against measurement (Sakano et al., arXiv:1205.3005)."}, "notes": ["The bands, and so the gap, were made self-consistent with spin–orbit coupling, with no atom moved.", "Coordinates of k are in the reciprocal axes of the conventional cell.", "The remaining notes are on the crystal's structure and ground state.", "The gap in r²SCAN is typically 20 to 30% too narrow, by our tests."], "caution": "The crystal's structure or ground state is in some doubt; see the notes after the results.", "values": {"r²SCAN_gap_without_the_coupling_eV": 3.09, "r²SCAN_gap_with_the_coupling_eV": 3.09, "valence_top_at": "near k = (0, 0.17, 0)", "conduction_bottom_at": "Γ", "valence_spin_splitting_meV": 3, "conduction_spin_splitting_meV": 0, "conduction_spin_splitting_coefficient_α_eV_Å": "under 0.05"}, "structure": {"cell": {"a": 11.489, "b": 3.316, "c": 8.168, "beta": 134.59}, "sites": [["Sr", "2a", 0, 0, 0], ["Mg", "2a", 0.1788, 0, 0.5511], ["Mg", "2a", 0.6438, 0, 0.8252], ["Al", "2a", 0.3765, 0, 0.1855], ["Al", "2a", 0.8151, 0, 0.4577], ["N", "2a", 0.2653, 0, 0.871], ["N", "2a", 0.4005, 0, 0.6285], ["N", "2a", 0.5988, 0, 0.347], ["N", "2a", 0.7996, 0, 0.2108]], "relaxed_in": "r²SCAN", "starting_structure": "a calculated one, made by putting other elements into a structure from the Materials Project or the Crystallography Open Database and relaxing it with the learned potential PET-OMat"}, "ground_state": {"method": "r²SCAN", "program": "dft", "energy_above_hull_meV_per_atom": 14, "magnetic_order": "none"}, "notes_on_the_results": {"notes": ["Without the coupling, neither edge is a threefold level that lies clear of the other bands, so no split-off energy is given.", "Spins at the valence edge: the band's two branches lie 3.1 meV apart. The edge is a valley away from the k-points at which time reversal makes them meet, so it has no linear coefficient.", "Spins at the conduction edge: the band's two branches lie within 1 meV of each other. Near Γ they have no splitting that is linear in k, or one with a coefficient under 0.05 eV Å.", "The remaining notes are on the crystal's structure and ground state.", "The crystal lies 14 meV per atom above another structure of this formula, one from our own calculations in space group P4/m."]}, "run_times": {"this_property": ["r²SCAN+SOC single point with band energies (9 atoms, 81 k-points, with a search for the band edges over many further k-points): 14 s on 16 vCPUs (AMD EPYC)."]}}